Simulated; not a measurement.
{"material": "amorphous B₅₀Si₂₉Zn₁₄P₇ oxide", "family": "silicate glasses and oxynitrides", "design": {"base": "B", "second": "Si", "second_percent": 29, "third": "Zn", "third_percent": 14, "fourth": "P", "fourth_percent": 7, "nitrogen": 0}, "nominal_atomic_percent": {"B": 18.9, "O": 62.19, "P": 2.65, "Si": 10.96, "Zn": 5.29}, "method": "One cell of this glass, which learned potentials quenched from the melt and DFT then relaxed. One cell's values scatter about the glass's. Springs kept the hot anions from pairing. So fast a quench leaves more disorder than a real glass has, and the composition may really crystallise or unmix. VASP then calculated the cells in r²SCAN+rVV10 at one k-point, without spin. A cell counts as relaxed if no force is over 0.15 eV/Å. A learned potential proposes how the ions follow a strain or a field, and directions in which it slides are pinned. That can leave one cell's modulus a fifth too high. The moduli are Voigt's averages, an upper bound. Neighbours are counted within 1.32 times the cation's usual distance to its three nearest anions, and their means are over the cations. The mean bond length averages each kind of bond's median. The formation energy is from the elements' crystals and molecules, whose runs had their own cutoff and k-meshes, with no correction. The electrons' responses are plain r²SCAN's. The spectrum is of independent electrons on a finer mesh, with the empty bands raised by HSE06's shift. Tauc's line is fitted where α is 30,000 to 200,000 per cm, and no gap is given where it ends well below the cells' lowest transitions. The index is at 633 nm, from ε∞ in a finite field, with that spectrum's dispersion.", "check_against_measurements": {"summary": "Against measurements on dense films and bulk glasses of oxides and oxynitrides, this method's mean error, and its root-mean-square error in a change, were: density 1% low and 5% (45 cases); Young's modulus 18% low and 21% (29 cases); index 1% high and 3% (34 cases); dielectric constant κ 3% low and 37% (76 cases); Tauc gap 13% low and 23% (31 cases, and 1 with no value). Over amorphous materials of all sorts, they were 1% high and 2% for 50 bond lengths, and 1% high and 13% for 53 coordination numbers. No formation energy or thermal conductivity was compared.", "properties": {"density": {"bar": "met", "least_change_taken_as_resolved": "12%"}, "Young's modulus": {"bar": "missed, with an error in a change of 21% (23% among films), against a bar of 11% and 64% for predicting no change", "least_change_taken_as_resolved": "26%"}, "refractive index": {"bar": "missed, with an error in a change of 4.1% among films, against a bar of 3.5% and 19% for predicting no change", "least_change_taken_as_resolved": "7%"}, "dielectric constant κ": {"bar": "missed, with an error in a change of 37% (45% among films), against a bar of 15% and 90% for predicting no change", "least_change_taken_as_resolved": "57%"}, "Tauc gap": {"bar": "missed, with an error in a change of 23%, against a bar of 9% and 39% for predicting no change", "least_change_taken_as_resolved": "26%"}, "mean bond length": {"bar": "missed, with an error in a change of 2.7% among films, against a bar of 2% and 22% for predicting no change", "least_change_taken_as_resolved": "4%"}, "mean coordination number": {"bar": "missed, with an error in a change of 13% (15% among films), against a bar of 10% and 69% for predicting no change", "least_change_taken_as_resolved": "17%"}}}, "atoms_in_the_cell": {"B": 19, "O": 63, "P": 3, "Si": 11, "Zn": 5}, "density_g_per_cm3": 2.473, "mean_coordination": 3.553, "mean_bond_length_angstrom": 1.557, "formation_energy_ev_per_atom": -2.555, "failures": ["It gave no elastic constants. They came out unstable, which this method's noise can cause."], "structure_from_the_learned_potential": {"cubic_cell_side_angstrom": 10.992, "positions_angstrom": {"B": [[4.087, 6.907, 5.613], [3.073, 10.466, 7.093], [9.663, 9.27, 5.76], [9.944, 3.333, 0.971], [7.769, 3.601, 4.991], [10.703, 5.349, 8.312], [4.054, 9.297, 5.196], [10.488, 10.369, 3.67], [8.308, 10.136, 1.451], [2.992, 3.106, 9.237], [2.011, 5.944, 4.698], [0.042, 6.88, 3.539], [4.959, 6.315, 3.213], [1.779, 5.132, 9.435], [4.528, 9.017, 8.256], [8.456, 0.519, 8.338], [6.371, 4.278, 2.997], [9.891, 9.321, 8.179], [0.137, 9.53, 10.312]], "O": [[9.487, 6.066, 8.464], [9.121, 4.21, 0.179], [3.225, 2.393, 5.418], [10.603, 8.882, 9.244], [3.23, 9.488, 8.014], [10.197, 3.628, 2.215], [2.672, 9.162, 1.87], [4.21, 6.108, 6.776], [4.256, 9.424, 3.789], [2.351, 4.008, 10.018], [4.685, 2.932, 0.942], [0.62, 8.779, 0.349], [8.796, 8.891, 1.748], [7.577, 1.039, 7.483], [9.576, 0.399, 3.637], [2.605, 4.754, 4.482], [4.912, 5.167, 9.114], [0.372, 10.2, 2.618], [2.621, 0.711, 7.418], [6.906, 3.036, 5.87], [2.925, 2.683, 2.913], [0.428, 5.288, 9.483], [4.606, 7.763, 8.837], [3.351, 10.298, 5.738], [0.861, 7.537, 2.663], [4.191, 7.267, 2.45], [10.538, 9.48, 4.706], [5.004, 6.325, 4.569], [3.731, 2.049, 9.743], [5.055, 1.774, 7.166], [6.23, 2.985, 9.785], [7.266, 4.59, 4.111], [7.42, 7.365, 7.993], [0.119, 4.798, 7.192], [7.166, 7.671, 3.467], [7.307, 3.962, 1.817], [2.527, 6.113, 8.866], [7.168, 10.625, 2.116], [8.858, 10.932, 0.524], [8.328, 9.423, 5.638], [9.69, 7.019, 3.498], [8.754, 10.133, 8.3], [6.348, 0.52, 5.194], [5.577, 9.8, 7.986], [4.59, 8.266, 5.851], [8.372, 6.3, 1.431], [0.744, 2.896, 4.577], [4.778, 0.83, 2.483], [0.172, 10.901, 10.357], [8.378, 5.917, 6.173], [5.573, 3.167, 3.346], [5.704, 0.668, 0.037], [2.915, 3.227, 7.88], [6.975, 5.349, 10.706], [2.711, 7.018, 5.087], [9.073, 3.241, 4.929], [10.266, 8.904, 6.945], [5.613, 5.417, 2.493], [0.604, 6.028, 4.455], [9.098, 1.278, 9.265], [5.034, 9.419, 1.437], [7.37, 4.825, 8.178], [10.347, 2.17, 0.363]], "P": [[8.162, 6.102, 7.669], [4.042, 8.783, 2.435], [7.936, 4.946, 0.846]], "Si": [[6.343, 4.554, 9.409], [2.306, 3.159, 4.346], [1.045, 8.927, 1.886], [3.471, 2.018, 6.95], [8.444, 7.501, 2.569], [4.456, 2.443, 2.465], [4.05, 6.332, 8.357], [6.457, 1.565, 6.394], [9.874, 0.846, 10.621], [5.09, 2.142, 10.594], [5.678, 10.955, 1.494]], "Zn": [[10.584, 4.29, 5.521], [7.033, 6.403, 4.891], [7.817, 10.86, 4.338], [7.113, 9.149, 7.213], [10.177, 2.304, 3.552]]}}, "structure_relaxed_by_dft": {"cubic_cell_side_angstrom": 10.925, "positions_angstrom": {"B": [[4.102, 6.886, 5.613], [3.019, 10.433, 7.015], [9.563, 9.14, 5.703], [9.957, 3.316, 0.949], [7.722, 3.567, 4.961], [10.587, 5.353, 8.334], [4.108, 9.256, 5.172], [10.418, 10.311, 3.65], [8.309, 10.093, 1.43], [2.929, 3.081, 9.207], [2.013, 5.973, 4.677], [0.021, 6.859, 3.559], [4.923, 6.248, 3.196], [1.716, 5.112, 9.438], [4.461, 9.003, 8.249], [8.41, 0.51, 8.286], [6.346, 4.222, 2.968], [9.798, 9.203, 8.122], [0.17, 9.439, 10.23]], "O": [[9.351, 6.044, 8.469], [9.107, 4.165, 0.151], [3.257, 2.479, 5.371], [10.514, 8.782, 9.193], [3.169, 9.477, 7.962], [10.177, 3.624, 2.201], [2.682, 9.126, 1.907], [4.187, 6.084, 6.776], [4.335, 9.328, 3.766], [2.266, 3.962, 9.995], [4.692, 2.894, 0.911], [0.657, 8.71, 0.348], [8.789, 8.844, 1.724], [7.512, 1.038, 7.456], [9.507, 0.415, 3.632], [2.608, 4.8, 4.365], [4.853, 5.144, 9.115], [0.378, 10.159, 2.604], [2.54, 0.75, 7.3], [6.838, 2.978, 5.801], [2.909, 2.678, 2.864], [0.365, 5.305, 9.514], [4.517, 7.75, 8.842], [3.349, 10.242, 5.671], [0.844, 7.504, 2.679], [4.144, 7.191, 2.439], [10.452, 9.399, 4.67], [4.996, 6.285, 4.558], [3.665, 2.006, 9.689], [5.001, 1.753, 7.151], [6.185, 2.932, 9.67], [7.238, 4.562, 4.078], [7.302, 7.323, 7.911], [0.095, 4.809, 7.216], [7.076, 7.632, 3.373], [7.295, 3.92, 1.789], [2.471, 6.079, 8.858], [7.153, 10.572, 2.096], [8.872, 10.909, 0.533], [8.224, 9.29, 5.551], [9.599, 6.968, 3.496], [8.687, 10.054, 8.219], [6.268, 0.435, 5.194], [5.525, 9.781, 8.01], [4.654, 8.238, 5.857], [8.345, 6.253, 1.388], [0.758, 2.926, 4.57], [4.728, 0.78, 2.438], [0.234, 10.813, 10.243], [8.357, 5.909, 6.128], [5.581, 3.082, 3.312], [5.678, 0.621, 10.922], [2.882, 3.244, 7.849], [6.966, 5.284, 10.608], [2.723, 7.035, 5.091], [9.035, 3.226, 4.939], [10.143, 8.745, 6.89], [5.557, 5.336, 2.473], [0.594, 6.047, 4.508], [9.084, 1.266, 9.194], [5.039, 9.31, 1.405], [7.27, 4.792, 8.067], [10.403, 2.173, 0.331]], "P": [[8.072, 6.076, 7.612], [4.05, 8.707, 2.423], [7.925, 4.894, 0.816]], "Si": [[6.285, 4.507, 9.33], [2.312, 3.199, 4.289], [1.059, 8.88, 1.887], [3.434, 2.05, 6.897], [8.39, 7.455, 2.522], [4.438, 2.4, 2.43], [3.993, 6.309, 8.355], [6.39, 1.522, 6.363], [9.897, 0.853, 10.534], [5.055, 2.089, 10.491], [5.657, 10.854, 1.459]], "Zn": [[10.52, 4.316, 5.525], [7.014, 6.393, 4.843], [7.729, 10.752, 4.272], [6.996, 9.106, 7.122], [10.125, 2.308, 3.55]]}}, "run_times": ["melt and quench on the learned potential PET-MAD-S 1.6 (with VASP's single points, to correct its pressure), 6 runs (97 to 102 atoms): 6,932 to 7,631 s each on 4 vCPUs (AMD EPYC).", "r²SCAN+rVV10 relaxation in VASP, 6 runs (97 to 102 atoms): 657 to 2,214 s each on 16 vCPUs (AMD EPYC, Intel Xeon).", "r²SCAN response to a field in VASP, 4 runs (101 to 102 atoms): 1,015 to 1,753 s each on 16 vCPUs (AMD EPYC, Intel Xeon).", "r²SCAN response to a field in VASP (again, by damped steps, as the Born charges had missed their sum rule), 3 runs (101 to 102 atoms): 1,061 to 2,801 s each on 16 vCPUs (AMD EPYC, Intel Xeon).", "r²SCAN+rVV10 force constants in VASP, 4 runs (101 to 102 atoms): 840 to 1,342 s each on 16 vCPUs (AMD EPYC, Intel Xeon).", "r²SCAN+rVV10 elastic constants in VASP, 4 runs (97 to 101 atoms): 1,995 to 2,728 s each on 16 vCPUs (AMD EPYC, Intel Xeon).", "HSE06 levels in VASP, 4 runs (101 to 102 atoms): 131 to 388 s each on 16 vCPUs (AMD EPYC, Intel Xeon).", "r²SCAN optical spectrum in VASP, 4 runs (101 to 102 atoms): 517 to 909 s each on 16 vCPUs (AMD EPYC, Intel Xeon).", "r²SCAN+rVV10 elastic constants in VASP, with no result, 2 runs: 2,235 to 2,305 s each on 16 vCPUs (AMD EPYC)."]}